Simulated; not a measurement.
{"formula": "Y2TaRuSi2", "space_group": "P-4m2", "property": "relaxed structure and formation energy", "method": {"name": "r²SCAN", "program": "dft", "known_error": "On alloys and other crystals with few anions or none in our tests, it missed measured formation enthalpies by 0.05 eV per atom and volumes by 1.5% on average. Its competing phases and elements may have used any of our builds. Put on one zero, their energies agreed within 0.13 meV per atom in nine of ten, but about one magnetic run in fifty ended in another state."}, "notes": ["A learned potential took the relaxation's first steps, and DFT finished it. No distortion of lower symmetry was looked for, except any that an order of spins or orbitals brings, so the crystal may be unstable against one.", "The values with spin–orbit coupling rest on a further run, with no atom moved and the spins started along c. All the others leave it out.", "The hull is built from a list of measured and predicted phases of these elements, in the same method. Most of those were relaxed by a learned potential and then loosely by DFT, which in a few left the potential's cell as it was.", "In our tests the cohesive energies of 22 transition metals missed by 0.4 eV per atom on average, and a compound carries its elements' errors in proportion.", "The states at the Fermi level are averaged over about 0.1 eV.", "Our list of phases has no other structure of this formula, so none was compared.", "r²SCAN can give a metal moments that are too large, or that the real one lacks, and can choose the wrong order."], "structure": {"cell": {"a": 3.953, "c": 7.526}, "sites": [["Y", "2g", 0, 0.5, 0.3477], ["Ta", "1a", 0, 0, 0], ["Ru", "1b", 0.5, 0.5, 0], ["Si", "2g", 0, 0.5, 0.7748]], "relaxed_in": "r²SCAN", "before_relaxation": {"source": "a calculated one from the Open Quantum Materials Database", "space_group": "P-4m2", "cell": {"a": 3.963, "c": 7.51}, "sites": [["Y", "2g", 0, 0.5, 0.3493], ["Ta", "1a", 0, 0, 0], ["Ru", "1b", 0.5, 0.5, 0], ["Si", "2g", 0, 0.5, 0.7695]]}}, "values": {"formation_energy_eV_per_atom": -0.717, "energy_above_hull_meV_per_atom": 75, "cohesive_energy_eV_per_atom": 6.02, "band_gap_eV": 0.0, "states_at_fermi_level_per_eV_per_atom": 0.55, "unenhanced_sommerfeld_coefficient_mJ_per_K2_per_mol_of_atoms": 1.3, "density_g_per_cm3": 7.28, "volume_Å3_per_atom": 19.61, "magnetic_order": "antiferromagnetic", "kind_of_order_is_decided_in_this_method": true, "net_moment_μB_per_formula_unit": 0.0, "formation_energy_with_spin_orbit_eV_per_atom": -0.72, "band_gap_with_spin_orbit_eV": 0.0, "states_at_fermi_level_with_spin_orbit_per_eV_per_atom": 0.55, "dimensions_of_bonding": 3, "is_polar": false, "nearest_neighbours_Å": {"Ru–Si": 2.6, "Ta–Si": 2.6, "Y–Si": 2.94}, "neighbours": {"Y": "5 Si (4 at 2.94 and 1 at 3.21 Å), 2 Ta at 3.28 Å, 2 Ru at 3.28 Å and 4 Y at 3.61 Å", "Ta": "4 Si at 2.60 Å, 4 Ru at 2.80 Å and 4 Y at 3.28 Å", "Ru": "4 Si at 2.60 Å, 4 Ta at 2.80 Å and 4 Y at 3.28 Å", "Si": "2 Ta at 2.60 Å, 2 Ru at 2.60 Å and 5 Y (4 at 2.94 and 1 at 3.21 Å)"}, "shortest_distances_of_other_pairs_Å": {"Ta–Ta": 3.95, "Ru–Ru": 3.95, "Si–Si": 3.95}, "lowest_mixture_of_other_formulas": [{"formula": "Y3Ru2Si3", "space_group": "Cmcm", "share_of_atoms": 0.593, "formation_energy_eV_per_atom": -0.914, "structure_is_from": "our own calculations"}, {"formula": "YTaSi", "space_group": "P4/nmm", "share_of_atoms": 0.333, "formation_energy_eV_per_atom": -0.681, "structure_is_from": "OQMD"}, {"formula": "Ta3Ru", "space_group": "P4/mmm", "share_of_atoms": 0.074, "formation_energy_eV_per_atom": -0.313, "structure_is_from": "Alexandria"}], "energy_above_that_mixture_meV_per_atom": 75}, "notes_on_the_results": {"notes": ["The formation energy is relative to hcp Y (ferromagnetic in r²SCAN, unlike the real metal; the moments lower that metal by about 40 meV per Y atom), bcc Ta, hcp Ru and diamond Si."]}, "run_times": {"relaxation_and_ground_state": ["The learned potential PET-MAD, first guess at the structure, which DFT may not use (6 atoms): 10 s on 4 vCPUs (Intel Xeon).", "r²SCAN single point, 10 runs: from 6 s (6 atoms, 384 k-points, light settings) to 37 s (6 atoms, 784 k-points, spin-polarised) on 4 vCPUs, summing to 2.7 min.", "r²SCAN single point, 4 runs (spin-polarised): from 16 s (12 atoms, 192 k-points, light settings) to 43 s (24 atoms, 108 k-points, light settings) on 16 vCPUs (AMD EPYC), summing to 1.9 min.", "r²SCAN relaxation (6 atoms, 384 k-points, spin-polarised, 5 steps): 11 s on 16 vCPUs (AMD EPYC).", "r²SCAN single point with band energies (12 atoms, 392 k-points, bands at 111 k-points, spin-polarised): 32 s on 16 vCPUs (AMD EPYC).", "r²SCAN single point with density of states (12 atoms, 98 k-points, 784-point k-mesh for the density of states, spin-polarised): 17 s on 16 vCPUs (AMD EPYC).", "r²SCAN+SOC single point with density of states (12 atoms, 98 k-points, 784-point k-mesh for the density of states): 21 s on 16 vCPUs (AMD EPYC).", "Together these used 64 vCPU-minutes."]}}